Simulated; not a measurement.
{"formula": "Ge5Te4S", "space_group": "Imm2", "property": "surface energy and band edges", "of": {"face": "(1 0 0)", "termination": "Ge5Te4S, with Ge5Te4S at 2.04 Å beneath it as cut"}, "method": {"name": "r²SCAN+rVV10 on a slab, with HSE06 for the band edges that are marked so", "program": "dft", "known_error": "In our tests on ten faces, ionisation energies were on average 0.4 eV off in HSE06 and 0.8 in r²SCAN, and up to 1.1 and 1.7 too low (MgO), and seven faces' affinities 0.3 and 0.4 eV off on average, and up to 0.9 and 1.2; the surface energy is untested."}, "notes": ["The band edges given are the crystal's own.", "Broken Ge–S bonds may be left dangling, and a face that rebonds can have a far lower energy and other band edges.", "The surface stress is rough: in our test on one face of a metal, it went from 0.8 to 1.9 N/m with the mesh and the thickness.", "The cut breaks 12.6 Ge–Te (2.77 to 3.20 Å) and 1.6 Ge–S (2.54 Å) bonds per nm², for the two new faces together.", "The slab is bare and stoichiometric. A learned potential (PET-OMat) chose its cut and starting positions, from which r²SCAN+rVV10 relaxed it, with its middle held. A reconstruction may have been missed.", "The values leave out spin–orbit coupling."], "caution": "Some of these results are doubtful; see the notes after them.", "structure": {"cell": {"a": 4.07, "b": 29.217, "c": 4.345}, "sites": [["Ge", "2a", 0, 0, 0], ["Ge", "4d", 0, 0.2, 0.0633], ["Ge", "4d", 0, 0.4055, 0.0676], ["Te", "4d", 0, 0.099, 0.1328], ["Te", "4d", 0, 0.3021, 0.1307], ["S", "2b", 0, 0.5, 0.1501]], "relaxed_in": "r²SCAN+rVV10", "starting_structure": "a calculated one from the Alexandria database", "slab": {"atoms": 90, "thickness_A": 18.3, "surface_cell": {"a": 4.34, "b": 29.22, "gamma": 90.0}}}, "values": {"surface_energy_J_per_m2": 0.46, "ionisation_energy_eV": 4.48, "electron_affinity_eV": 4.16, "ionisation_energy_hse06_eV": 4.51, "electron_affinity_hse06_eV": 3.96, "work_function_eV": 4.63, "gap_at_face_eV": 0.0, "tensile_surface_stress_averaged_over_directions_N_per_m": 0.9, "outer_atoms_move_out_from_slab_middle_A": {"Ge": {"least": -0.2, "greatest": 0.03}, "Te": {"least": 0.02, "greatest": 0.15}, "S": -0.69}}, "ground_state": {"method": "r²SCAN+rVV10", "program": "dft", "energy_above_hull_meV_per_atom": 73, "magnetic_order": "none"}, "notes_on_the_results": {"notes": ["The face has states of its own at the Fermi level. Moments or a larger reconstruction could open a gap and lower the energy.", "In the slab's middle the Fermi level lies 0.1 eV under the crystal's gap. In a thick crystal, charge would pass between the face and the inside and bend the bands, so the ionisation energy and the affinity may be too low by about as much.", "HSE06 was run on a mesh that is coarse for a slab with no gap, so its band edges are less sure.", "The remaining notes are on the crystal's structure and ground state.", "In r²SCAN+rVV10, a gap as narrow as this crystal's is often half the real one, or less."]}, "run_times": {"this_property": ["The learned potential PET-OMat, first guess at the structure, which DFT may not use (10 atoms): 8 s on 4 vCPUs (Intel Xeon).", "The learned potential PET-OMat, screening and relaxations of candidate slabs, 5 runs (at most 128 atoms): from 59 s (1 face) to 4.4 min (14 faces) on 16 vCPUs (AMD EPYC), summing to 11 min.", "r²SCAN+rVV10 single point, 25 runs: from 11 s (10 atoms, 119 k-points) to 8.2 min (120 atoms, 20 k-points, cell with vacuum) on 16 vCPUs (AMD EPYC), summing to 42 min.", "r²SCAN+rVV10 single point, 5 runs (10 atoms): from 10 s (16 k-points, cell with vacuum) to 33 s (120 k-points) on 4 vCPUs (AMD EPYC), summing to 86 s.", "r²SCAN+rVV10 single point, 6 runs: from 12 s (10 atoms, 49 k-points, cell with vacuum) to 1.9 min (10 atoms, 120 k-points) on 4 vCPUs, summing to 5.7 min.", "r²SCAN+rVV10 relaxation in a fixed cell, 2 runs (10 atoms, 36 k-points, cell with vacuum): 27 s (8 steps) and 44 s (6 steps) on 4 vCPUs.", "r²SCAN+rVV10 relaxation in a fixed cell, 6 runs (cell with vacuum): from 12 s (10 atoms, 36 k-points, 6 steps) to 2.1 min (90 atoms, 6 k-points, 8 steps) on 16 vCPUs (AMD EPYC), summing to 4.8 min.", "r²SCAN+rVV10 single point with band energies, 4 runs (cell with vacuum): from 29 s (20 atoms, 49 k-points, bands at 39 k-points) to 3.4 min (90 atoms, 7 k-points, bands at 15 k-points) on 16 vCPUs (AMD EPYC), summing to 4.9 min.", "r²SCAN+rVV10 single point with band energies (10 atoms, 81 k-points, bands at 1 k-point): 13 s on 4 vCPUs (AMD EPYC).", "HSE06 single point with band energies (10 atoms, 81 k-points, bands at 6 k-points): 3.6 min on 16 vCPUs (Intel Xeon).", "HSE06 single point, 4 runs (cell with vacuum): from 18 s (10 atoms, 16 k-points) to 4.4 min (60 atoms, 4 k-points) on 16 vCPUs (AMD EPYC), summing to 5.5 min.", "Together these used 20 vCPU-hours.", "These runs were for 10 cuts of its faces together."]}}